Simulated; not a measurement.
{"formula": "V2C", "space_group": "Pnma", "property": "surface energy and work function", "of": {"face": "(1 0 0)", "termination": "V, with C at 0.80 Å beneath it as cut"}, "method": {"name": "r²SCAN on a slab", "program": "dft", "known_error": "In our r²SCAN tests, work functions were 0.2 eV too low on average and up to 0.7 (37 faces of 16 crystals), and five elements' mean surface energies within 21% of measurement; compounds' are untested."}, "notes": ["The surface stress is rough: in our test on one face of a metal, it went from 0.8 to 1.9 N/m with the mesh and the thickness.", "The cut breaks 62.2 V–V (2.81 to 2.87 Å) and 15.5 V–C (2.04 Å) bonds per nm², for the two new faces together.", "The slab is bare and stoichiometric. A learned potential (PET-OMat) chose its cut and starting positions, from which r²SCAN relaxed it. A reconstruction may have been missed, and no other thickness was tried."], "structure": {"cell": {"a": 10.042, "b": 2.852, "c": 4.513}, "sites": [["V", "4c", 0.0465, 0.25, 0.2481], ["V", "4c", 0.2013, 0.25, 0.7294], ["C", "4c", 0.3738, 0.25, 0.4892]], "relaxed_in": "r²SCAN", "starting_structure": "a calculated one from the Alexandria database", "slab": {"atoms": 24, "thickness_A": 20.1, "surface_cell": {"a": 2.85, "b": 4.51, "gamma": 90.0}}}, "values": {"surface_energy_J_per_m2": 3.66, "work_function_eV": 3.33, "tensile_surface_stress_averaged_over_directions_N_per_m": 2.0, "outer_atoms_move_out_from_slab_middle_A": {"V": -0.21}}, "ground_state": {"method": "r²SCAN", "program": "dft", "energy_above_hull_meV_per_atom": 0, "magnetic_order": "none"}, "notes_on_the_results": {"notes": ["Another cut of this face gives 3.62 J/m²."]}, "run_times": {"this_property": ["The learned potential PET-OMat, first guess at the structure, which DFT may not use (12 atoms): 11 s on 4 vCPUs (AMD EPYC).", "The learned potential PET-OMat, screening and relaxations of candidate slabs, 4 runs (at most 112 atoms): from 48 s (1 face) to 2.4 min (14 faces) on 16 vCPUs, summing to 6.0 min.", "r²SCAN relaxation in a fixed cell, 4 runs (cell with vacuum): from 43 s to 2.5 min (both of those: 24 atoms, 104 k-points, 5 steps) on 16 vCPUs (Intel Xeon), summing to 5.5 min.", "r²SCAN single point, 7 runs: from 30 s (12 atoms, 1,596 k-points) to 74 s (36 atoms, 114 k-points, cell with vacuum) on 16 vCPUs (Intel Xeon), summing to 5.8 min.", "Together these used 4.6 vCPU-hours.", "These runs were for 4 cuts of its faces together."]}}